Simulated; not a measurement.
{"formula": "Mn2CoZnN", "space_group": "P4/mmm", "property": "Bader charges", "method": {"name": "r²SCAN, with Bader's analysis of the density", "program": "our DFT code", "known_error": "In our tests on over 100 crystals, our DFT code's and VASP's mean charges of an element differed by 0.01 e in the median, and by about 0.3 e at most, in perchlorates, where our DFT code's match a calculation with all the electrons."}, "notes": ["A Bader charge is not an oxidation state: in a salt it's usually smaller, and in an alloy it also counts how the atoms share the space.", "Our own script averages the atoms' charges, and gives any maximum of the density on a bond between two like atoms of a non-metal or metalloid to those atoms.", "Electrons between the atoms, as in an electride, count as an atom's unless the density has a maximum there.", "The remaining notes are on the crystal's structure and ground state.", "r²SCAN can give a metal moments that are too large, or that the real one lacks, and can choose the wrong order.", "r²SCAN's large moments on Mn made several metals' volumes over 5% too large in our tests."], "caution": "The crystal's structure or ground state is in some doubt; see the notes after the results.", "structure": {"cell": {"a": 3.939, "c": 3.755}, "sites": [["Mn", "2e", 0, 0.5, 0.5], ["Co", "1a", 0, 0, 0], ["Zn", "1c", 0.5, 0.5, 0], ["N", "1b", 0, 0, 0.5]], "relaxed_in": "r²SCAN", "starting_structure": "a calculated one from the Alexandria database"}, "values": {"mean_charges_e": {"Mn": 0.8, "Co": 0.26, "Zn": -0.3, "N": -1.56}, "mean_basin_volumes_Å3": {"Mn": 11.1, "Co": 11.9, "Zn": 15.3, "N": 8.9}}, "ground_state": {"method": "r²SCAN", "program": "our DFT code", "energy_above_hull_meV_per_atom": 71, "magnetic_order": "ferromagnetic", "kind_of_order_is_decided_in_this_method": false}, "notes_on_the_results": {"notes": ["The remaining notes are on the crystal's structure and ground state.", "The magnetic order is undecided, since the lowest states are too close to rank with confidence."]}, "run_times": {"this_property": ["Our DFT code, r²SCAN single point with Bader charges (5 atoms, 1,600 k-points, spin-polarised): 52 s on 4 vCPUs (AMD EPYC)."]}}